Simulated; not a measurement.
{"formula": "HgCr2O4", "space_group": "Fd-3m", "property": "electronic permittivity and Born charges", "method": {"name": "HSE06 perturbation theory, with the ions held, on the structure from r²SCAN+U (U = 1 eV on Cr), in its magnetic order", "program": "dft", "known_error": "In our tests of HSE06 on 15 magnetic insulators, beside four in which it gave no value or didn't finish, the electronic permittivity was typically 6% from the measured one, and no crystal's mean error was much over 10%, except in two compounds of Eu, whose values were 20 and 51% too high."}, "notes": ["The indices and the reflectance, at normal incidence, hold well below the gap and above the vibrations, and the polarisability is by Clausius and Mossotti's relation.", "Tensors have x along a and y in the plane of a and b, and a Born tensor is that of the atom at its site's listed position, with a row for each direction of the field.", "The structure's stability wasn't tested in HSE06.", "The values leave out spin–orbit coupling.", "The remaining notes are on the crystal's structure and ground state.", "In our tests on oxides, the gap in r²SCAN with a U missed measured ones by 0.5 eV on average, and was about as often too wide as too narrow.", "r²SCAN+U can choose the wrong magnetic order, or give one to a crystal that really has none."], "caution": "Some of these results are doubtful; see the notes after them.", "values": {"electronic_permittivity": 5.1, "refractive_index": 2.26, "principal_refractive_indices": [2.258, 2.258, 2.258], "birefringence": 0.0, "reflectance_below_the_gap": 0.149, "electronic_polarisability_Å3_per_formula_unit": 11.3, "electronic_permittivity_tensor": [[5.1, 0, 0], [0, 5.1, 0], [0, 0, 5.1]], "born_charges_e": [{"site": "Hg", "mean": 2.68}, {"site": "Cr", "mean": 3.21, "tensor": [[3.21, 0.61, 0.61], [0.61, 3.21, 0.61], [0.61, 0.61, 3.21]]}, {"site": "O", "mean": -2.28, "tensor": [[-2.28, -0.06, -0.06], [-0.06, -2.28, -0.06], [-0.06, -0.06, -2.28]]}]}, "structure": {"origin_choice": 2, "cell": {"a": 8.698}, "sites": [["Hg", "8a", 0.125, 0.125, 0.125], ["Cr", "16d", 0.5, 0.5, 0.5], ["O", "32e", 0.2708, 0.2708, 0.2708]], "relaxed_in": "r²SCAN+U (U = 1 eV on Cr)", "starting_structure": "a measured one from the Crystallography Open Database"}, "ground_state": {"method": "r²SCAN+U", "program": "dft", "energy_above_hull_meV_per_atom": 9, "magnetic_order": "ferromagnetic"}, "notes_on_the_results": {"notes": ["Where the gap without exact exchange is narrow or closed, as it is here, HSE06's electronic permittivity can be far off.", "The remaining notes are on the crystal's structure and ground state.", "The gap depends on the magnetic order: on the k-points of the final runs in r²SCAN+U, an order with opposed spins at +3.3 meV per Cr has a gap about 0.3 eV wider than the given order's."]}, "run_times": {"this_property": ["HSE06 single point (14 atoms, 3×3×3 k-mesh, spin-polarised): 31 s on 16 vCPUs (Intel Xeon).", "HSE06 DFPT permittivity and Born charges with their ground state (14 atoms, 3×3×3 k-mesh, further k-points of its own for the field's response, spin-polarised): 2.2 min on 16 vCPUs (AMD EPYC).", "Together these used 43 vCPU-minutes."]}}